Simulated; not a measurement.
{"formula": "Rb2YScTe4", "space_group": "P2/m", "property": "point defect", "of": {"defect": "N on Te's site", "site": ["Te", "2m", 0.2433, 0, 0.6993]}, "method": {"name": "HSE06 supercell at one k-point, with the atoms held where r²SCAN+rVV10 left them after a search in PBEsol, and corrected for its size", "program": "VASP 6.6.1, with our DFT code for the band gap and the permittivities, and pydefect 0.10.1 for the correction"}, "notes": ["Charges from +1 to −1 were calculated, in a supercell of 48 atoms whose images lie 9.8 Å apart. There, at one mean-value k-point, away from Γ, VASP relaxed eleven defect structures with PBEsol, and then, with r²SCAN+rVV10, the best at each charge that the defect held. A relaxation stops, often at its first step in the second functional, once it is predicted to gain under 4 meV more in the first or 8 meV in the second, and that gain is counted. One that runs out of steps may have up to 50 meV left. The size correction (after Kumagai and Oba) uses a static permittivity of 7.7 to 15.2 by axis. Of two sites it is on the one that is lowest at a charge of −1, by 0.02 eV in PBEsol. Its other charges were started only there, and on another site its levels may differ.", "Only the nearest neighbours are listed, so longer bonds may be left out.", "A shallow level's depth isn't the hybrid's own, since the model takes its mass and permittivity from the study in r²SCAN.", "The remaining notes are on the crystal's structure and ground state.", "The gap in r²SCAN+rVV10 is typically 20 to 30% too narrow, by our tests.", "With spin–orbit coupling a gap in r²SCAN+rVV10 is usually too narrow, so it needn't be nearer the real one than the gap without."], "caution": "Some of these results are doubtful; see the notes after them.", "structure": {"cell": {"a": 7.622, "b": 4.396, "c": 8.789, "beta": 106.77}, "sites": [["Rb", "1a", 0, 0, 0], ["Rb", "1e", 0.5, 0.5, 0], ["Y", "1f", 0, 0.5, 0.5], ["Sc", "1g", 0.5, 0, 0.5], ["Te", "2m", 0.2433, 0, 0.6993], ["Te", "2n", 0.2786, 0.5, 0.306]], "relaxed_in": "r²SCAN+rVV10", "starting_structure": "a calculated one from the Alexandria database"}, "values": {"host_band_gap_eV": 1.76, "stable_charges": [0, -1], "transition_levels": [{"charges": "0/-1", "above_valence_band_eV": 0.04, "below_conduction_band_eV": 1.72, "kind": "shallow acceptor"}]}, "ground_state": {"method": "r²SCAN+rVV10", "program": "our DFT code", "energy_above_hull_meV_per_atom": 8, "magnetic_order": "none"}, "notes_on_the_results": {"notes": ["VASP then ran HSE06 on two of the defect's structures and on the perfect cell, with the atoms held. Those are the states that were stable in r²SCAN or might become so, and the hybrid hasn't tested any other charge. The valence-band top is the perfect cell's highest level, moved by r²SCAN's step from its k-point to the true top, and the gap of 1.8 eV is HSE06's by our DFT code. These values leave out spin–orbit coupling, which narrows the ground state's gap by 0.29 eV.", "As the Fermi level rises through the gap, the defect's charge goes from 0 to −1. (0/−1) is shallow: no deeper state of its hole was found, and a hydrogen-like model with a calculated band mass of 0.48 free-electron masses binds it by roughly 0.045 eV. No positive state was found to be stable in the gap.", "Counting from the valence-band top, the study from r²SCAN+rVV10's energies, in the same gap, has (0/−1) shallow, about 0.045 eV from the valence-band top by a hydrogen-like model.", "At a charge of −1, it has 1 Sc at 2.00 Å and 2 Y at 2.21 Å, where Te had 1 Sc at 2.98 Å, 2 Y at 3.08 Å and 3 Rb at 3.56 to 3.64 Å (of which 3 Rb are now 4.28 to 4.41 Å away), and lies 1.0 Å off the site.", "In HSE06 some of the charge is in a band at a charge of 0, so that state is left out.", "These further numbers aren't settled. A state at a charge of 0 isn't counted, since some of the charge is in a band. If it is counted, then by HSE06's own states, at 0 and −1, (0/−1) lies 0.07 eV above the valence-band top. The energy of so spread a hole depends on the cell. At its one k-point, the perfect crystal's highest filled level lies 0.15 eV below the valence-band top, and the hole gains up to 0.08 eV by exchange with itself."], "on_the_method": {"known_error": "Only two deep acceptors' levels were checked, which were 0.06 and 0.13 eV deeper than measured."}}, "run_times": {"this_property": ["Our DFT code, r²SCAN single point, 2 runs (8 atoms): 12 s (36 k-points) and 16 s (140 k-points) on 4 vCPUs (Intel Xeon).", "Our DFT code, r²SCAN single point with band energies (8 atoms, 36 k-points, bands at 96 k-points): 5 s on 16 vCPUs (AMD EPYC).", "Our DFT code, r²SCAN single point with band energies, 2 runs (8 atoms): 12 s (36 k-points, bands at 21 k-points) and 15 s (72 k-points, bands at 4 k-points) on 4 vCPUs (Intel Xeon).", "Our DFT code, HSE06 single point with band energies (8 atoms, 48 k-points, bands at 2 k-points): 2.4 min on 16 vCPUs (Intel Xeon).", "Our DFT code, r²SCAN DFPT Γ-point phonons, permittivity and Born charges with their ground state (8 atoms, 80 k-points, further k-points of its own for the field's response): 43 s on 16 vCPUs (AMD EPYC).", "pydefect, finite-size charge corrections, 11 runs: 2 to 4 s each on 4 vCPUs (AMD EPYC), summing to 41 s.", "Its runs, timed or not, include those on the perfect crystal, and the semilocal search for the defect's structures."]}}